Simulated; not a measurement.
{"formula": "KCu2VCl8", "space_group": "P-1", "property": "electric field gradients and quadrupole couplings", "method": {"name": "r²SCAN+rVV10", "program": "dft", "known_error": "In our tests on 74 crystals, none a known magnet or with a U, 83 quadrupole couplings lay typically 10% from the measured ones, but small ones can be far off, and in four salts with nearly degenerate d orbitals Fe's Mössbauer splittings were mostly 1.6 to 3 times too large."}, "notes": ["The gradients are for atoms at rest. Vzz is the tensor's principal value of largest size. A coupling is the size of eQVzz/h, for the isotope's tabulated quadrupole moment Q (Stone, IAEA, INDC(NDS)-0833, 2021). A site's number counts its element's sites in the structure's order.", "The gradients are those of the magnetic state, whose order, uneven filling of the orbitals or slight distortion can give a site a gradient or an asymmetry that the structure's symmetry forbids. Where it makes a site's atoms differ, the largest is given. An NQR line leaves out the hyperfine field of that order, which would split it.", "The remaining notes are on the crystal's structure and ground state.", "r²SCAN binds monovalent Cu in halides too weakly against divalent Cu and the metal, by 0.3 to 0.5 eV for each Cu atom in our tests against measurement. So it makes the real CuCl, CuBr and CuI unstable, and halides with less Cu too stable.", "Without a U, the gap in r²SCAN+rVV10 of a compound with moments on an open d shell can be several times too narrow.", "r²SCAN+rVV10 can choose the wrong magnetic order, or give one to a crystal that really has none."], "caution": "Some of these results are doubtful; see the notes after them.", "values": {"sites": {"K": {"Vzz_1e21_V_per_m2": -1.45, "asymmetry": 0.33, "isotope": "39K", "quadrupole_coupling_size_MHz": 2.12, "highest_NQR_line_MHz": 1.08}, "Cu": {"Vzz_1e21_V_per_m2": -7.61, "asymmetry": 0.27, "Vzz_axis": "at 71° to its shortest bond (to Cl)", "isotope": "63Cu", "quadrupole_coupling_size_MHz": 40.5, "highest_NQR_line_MHz": 20.5}, "V": {"Vzz_1e21_V_per_m2": 5.53, "asymmetry": 0.05, "isotope": "51V", "quadrupole_coupling_size_MHz": 6.95, "highest_NQR_line_MHz": 1.49}, "Cl1": {"Vzz_1e21_V_per_m2": 10.7, "asymmetry": 0.62, "isotope": "35Cl", "quadrupole_coupling_size_MHz": 21.2, "highest_NQR_line_MHz": 11.3}, "Cl2": {"Vzz_1e21_V_per_m2": 7.78, "asymmetry": 0.23, "isotope": "35Cl", "quadrupole_coupling_size_MHz": 15.4, "highest_NQR_line_MHz": 7.75}, "Cl3": {"Vzz_1e21_V_per_m2": -10.4, "asymmetry": 0.97, "isotope": "35Cl", "quadrupole_coupling_size_MHz": 20.6, "highest_NQR_line_MHz": 11.8}, "Cl4": {"Vzz_1e21_V_per_m2": -9.64, "asymmetry": 0.76, "isotope": "35Cl", "quadrupole_coupling_size_MHz": 19.0, "highest_NQR_line_MHz": 10.4}}}, "structure": {"cell": {"a": 5.932, "b": 6.391, "c": 8.089, "alpha": 72.06, "beta": 80.49, "gamma": 84.23}, "sites": [["K", "1a", 0, 0, 0], ["Cu", "2i", 0.4754, 0.5257, 0.8099], ["V", "1g", 0, 0.5, 0.5], ["Cl", "2i", 0.0834, 0.5129, 0.7743], ["Cl", "2i", 0.1605, 0.8234, 0.3688], ["Cl", "2i", 0.3521, 0.3053, 0.4586], ["Cl", "2i", 0.5069, 0.7718, 0.9581]], "relaxed_in": "r²SCAN+rVV10", "starting_structure": "a calculated one from the Alexandria database"}, "ground_state": {"method": "r²SCAN+rVV10", "program": "dft", "energy_above_hull_meV_per_atom": 59, "magnetic_order": "antiferromagnetic"}, "notes_on_the_results": {"notes": ["By Löwdin's projections, Cu's d orbitals hold 9.59 electrons, and dxy + dx²−y² − (dxz + dyz)/2 − dz² is −0.30, with z along the axis of Vzz. These counts move charge from anions to cations, so they compare only between sites with like neighbours, and to about 0.03 electron. A positive imbalance makes Vzz more positive, but uneven p orbitals, which aren't counted, often outweigh it.", "Where the asymmetry is near 1, Vzz's sign and axis say little."]}, "run_times": {"this_property": ["r²SCAN+rVV10 single point with electric field gradients (24 atoms, 84 k-points, spin-polarised): 3.8 min on 16 vCPUs (Intel Xeon).", "r²SCAN+rVV10 single point (24 atoms, 84 k-points, spin-polarised): 4.9 min on 16 vCPUs (Intel Xeon).", "Together these used 2.3 vCPU-hours."]}}